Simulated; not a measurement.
{"fragment": "cyclo[C(CF3)CHC(CF3)OSiHO]", "formula": "SiC5H2O2F6", "face": "Ir(211)", "about": "Part of a network of reactions for the thermal atomic layer deposition of Ir on itself. The slab was cut from the crystal at rev-vdW-DF2's lattice (a = 3.859 Å), and is 8.5 Å thick, with its lowest 50% of atoms held. It has (111) terraces three atoms wide, between (100) steps. In rev-vdW-DF2's tests of this slab with Cl, CO and an adatom, a finer k-mesh than the energies' moved an energy of adsorption by up to 0.008 eV (0.4%), a wider cell (where the site was the same) by 0.009 eV (0.5%), and more held layers by 0.02 eV (1.2%), where the percentages are of those energies' mean size.", "method": "Plane-wave PAW DFT. rev-vdW-DF2 made the structures and vibrations, from starts that learned potentials proposed, and r²SCAN+rVV10, optB88-vdW and RPBE are single points on those structures. optB88-vdW is close kin to rev-vdW-DF2, so their agreement shows little, and RPBE has no dispersion, so it binds large fragments too weakly. A star marks what is adsorbed. Each fragment is alone in its cell on a clean face, where a film that grows is crowded and rough. Energies are electronic, with no zero-point energy unless they say so. The slab is Ir120, with its lowest 60 atoms held, in a cell of 1.82 nm² by 25 Å, with a dipole correction. Its k-mesh is 2×2 shifted for structures and 2×2 shifted for energies, which are extrapolated from a Gaussian smearing of 0.2 eV. Each energy had a search for lower electronic states. rev-vdW-DF2's also tested for a magnet, and the other methods have spin only where it found one. Free molecules and solids were relaxed in rev-vdW-DF2 too, in cells and meshes of their own, and each method has one cutoff for them and the slab. Atoms count as bonded within 1.22 times the sum of their covalent radii plus 0.1 Å, and hollows of different stacking aren't told apart. Wavenumbers are with the slab held still, so by the reduced mass the stretch of a bond to one of its atoms is too low, by up to about half where that atom is much the lighter.", "search": "The learned potential PET-MAD relaxed 112 starts, which were made by docking it at random sites. It then tried 96 changes to the lowest. Another learned potential relaxed 144 more starts. DFT relaxed 3 of the proposed structures.", "known_errors": ["Against 9 binding energies of H, O and small molecules on Ru, Rh and Ir, derived from measurements, the mean absolute error was 0.33 eV (29% of the mean size) in rev-vdW-DF2, 0.49 (43%) in r²SCAN+rVV10, 0.33 (29%) in optB88-vdW and 0.29 (25%) in RPBE. In rev-vdW-DF2, all of them were too strong. RPBE's error is mostly that of NH₃ and two alkanes, which it binds too weakly or not at all. In rev-vdW-DF2, 7 differences between them of over 0.2 eV (0.61 on average) were 25% off, and 100% had the right sign. So rev-vdW-DF2 missed our pass mark (0.2 eV and 25%, with differences under 50% off and 85% right in sign). Trends between faces are barely tested. No measured case had a halogen, a precursor or a large ligand, or was on Mo or a compound.", "A random 75 early fragments were searched again, about three times as hard and from another seed. In rev-vdW-DF2 that found a state over 0.1 eV lower (3% of a mean formation energy) in 6 of them, by at most 0.8 eV. The larger ones among them had had about 50 to 65 starts on PET-MAD, where later ones have 112."], "first_starts_that_became_something_else_on_PET-MAD": {"cyclo[C(CF3)CHC(CF3)OSiO]* + H*": 24, "[F][C]([F])([F])[C]1[CH][C]2([C]([F])([F])[F])[O][SiH]2[O]1*": 4, "cyclo[C(CF2)CHC(CF3)OSiHFO]*": 4, "cyclo[C(CF3)CC(CF3)OSiHO]* + H*": 2, "others": 9}, "formation_energy_eV": {"reaction": "6 HF(g) + 5 CH4(g) + 2 H2O(g) + SiH4(g) → cyclo[C(CF3)CHC(CF3)OSiHO]* + 16 H2(g)", "rev-vdW-DF2": 4.86, "r²SCAN+rVV10": 4.91, "optB88-vdW": 4.62, "RPBE": 8.55, "range": "3.93 eV, 69% of their mean size (0.29 eV without RPBE)", "signs": "agree"}, "in_rev-vdW-DF2": {"bonded": "C to 1 Ir (×2); C to 2 Ir; Si to 1 Ir", "bonds_to_the_slab_Å": {"C5–Ir(s)": [2.1], "C6–Ir(s)": [2.39, 2.4], "C8–Ir(s)": [2.1], "Si14–Ir(s)": [2.35]}, "own_bonds_Å": {"F1–C2": 1.37, "C2–F3": 1.35, "C2–F4": 1.35, "C2–C5": 1.53, "C5–C6": 1.48, "C6–C8": 1.48, "C8–C9": 1.53, "C9–F10": 1.35, "C9–F11": 1.35, "C9–F12": 1.37, "C8–O13": 1.39, "O13–Si14": 1.7, "Si14–H15": 1.48, "C5–O16": 1.39, "Si14–O16": 1.7}, "bader_charge_e": 0.1, "bader_charges_e": {"F1": -0.62, "C2": 1.75, "F3": -0.61, "F4": -0.63, "C5": 0.47, "C6": -0.14, "C8": 0.47, "C9": 1.75, "F10": -0.63, "F11": -0.61, "F12": -0.63, "O13": -1.28, "Si14": 2.61, "O16": -1.28}, "work_function_eV": {"clean": 5.53, "with_it": 5.74}, "d_band_centre_of_the_bonded_atoms_when_clean_eV": -2.04, "largest_move_of_a_slab_atom_Å": 0.11, "wavenumbers_cm-1": "35 47 52 63 67 73 99 128 204 213 217 275 285 292 295 349 366 388 408 425 489 516 536 542 603 642 664 707 714 737 758 770 784 818 892 982 986 1051 1068 1100 1115 1158 1161 1188 1238 1332 2205 3089", "poses_and_their_eV_above_it_on_the_structures_mesh": [["C to 1 Ir (×2); C to 2 Ir; Si to 1 Ir", 0.0], ["C to 1 Ir (×2); C to 2 Ir; Si to 1 Ir", 0.02], ["C to 1 Ir (×2); C to 2 Ir; Si to 2 Ir", 0.33]], "structure_Å": "F1 0.00 0.00 2.78; C2 0.24 1.33 3.00; F3 0.00 1.55 4.31; F4 1.55 1.55 2.77; C5 -0.65 2.20 2.12; C6 -0.21 3.61 1.97; H7 0.84 3.82 2.20; C8 -1.16 4.73 2.12; C9 -0.68 5.88 3.00; F10 0.61 6.19 2.77; F11 -0.81 5.57 4.31; F12 -1.42 7.01 2.79; O13 -2.49 4.46 2.41; Si14 -3.07 3.03 1.69; H15 -4.39 2.76 2.31; O16 -1.98 1.94 2.41; Ir(s) -0.22 2.16 0.06; Ir(s) -0.79 4.94 0.06; Ir(s) -2.70 3.10 -0.63"}, "run_times": ["a search for a fragment's poses with the learned potential PET-MAD (136 atoms): 1,353 s on 16 vCPUs (AMD EPYC).", "relaxations with a learned potential, and not DFT (136 atoms): 32 s on one shared H100.", "rev-vdW-DF2 relaxation of a slab, 4 runs (120 to 136 atoms): 117 to 519 s each on 16 vCPUs (AMD EPYC, Intel Xeon).", "rev-vdW-DF2 single point on a slab, with a search for lower electronic states, 3 runs (120 to 136 atoms): 74 to 759 s each on 16 vCPUs (AMD EPYC).", "r²SCAN+rVV10 single point on a slab, with a search for lower electronic states, 2 runs (120 to 136 atoms): 293 to 294 s each on 16 vCPUs (AMD EPYC).", "optB88-vdW single point on a slab, with a search for lower electronic states, 2 runs (120 to 136 atoms): 106 to 192 s each on 16 vCPUs (AMD EPYC, Intel Xeon).", "RPBE single point on a slab, with a search for lower electronic states, 2 runs (120 to 136 atoms): 81 to 94 s each on 16 vCPUs (AMD EPYC).", "rev-vdW-DF2 force constants of an adsorbate by finite differences in the DFT code, 3 runs (136 atoms): 1,564 to 3,183 s each on 16 vCPUs (Intel Xeon)."]}